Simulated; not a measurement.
{"formula": "Mn2Si", "space_group": "I4/mmm", "property": "optical response and colour of a metal", "method": {"name": "r²SCAN", "program": "dft", "known_error": "In our tests on 21 metals, its reflectance near 633 nm missed the measured one by 4 percentage points in the median, but by 19 to 28 in copper, TiN and AuAl₂, and in an earlier test by 38 in VN."}, "notes": ["The spectrum is that of independent particles, without local fields or spin–orbit coupling. The free electrons' damping isn't calculated, but taken as 0.1 eV. The transitions between bands are smeared by 0.1 eV, and their lifetimes, which would smooth peaks and dips, are left out.", "A reflectance is a flat surface's at normal incidence, and the colour is that of its mirror reflection in daylight. They and ε are means over polarisations. The film is free-standing and has that mean ε, and the sunlight is AM1.5G. The sphere is far smaller than the wavelength, and a value for a range is a mean over photon energy. The dip is the lowest clear local minimum from 390 to 750 nm, and its place is only rough.", "These are the figures of the magnetic order that is given, and can change much with that order. The plasma energy and colour can be far off if the moments are false.", "The lowest plasmon is taken as the first energy at which ε₁ rises through zero with an ε₂ under 2, or under 5 if that zero is sharp. The strongest peak of energy loss can lie far higher. Over 8 eV ε₁ often grazes zero, so the plasmon can be many eV wide, and another zero could have counted. Its energy hasn't been tested against measurement.", "The remaining notes are on the crystal's structure and ground state.", "r²SCAN can give a metal moments that are too large, or that the real one lacks, and can choose the wrong order."], "caution": "The crystal's structure or ground state is in some doubt; see the notes after the results.", "structure": {"cell": {"a": 2.642, "c": 10.293}, "sites": [["Mn", "4e", 0, 0, 0.3421], ["Si", "2a", 0, 0, 0]], "relaxed_in": "r²SCAN", "starting_structure": "a calculated one from the Alexandria database"}, "values": {"unscreened_plasma_energy_of_free_electrons_eV": 1.89, "least_unscreened_plasma_energy_over_polarisations_eV": 1.8, "polarisation_of_plasmon_and_onset": "none, as they are those of the mean ε", "lowest_plasmon_eV": 19.87, "interband_onset_eV": null, "reflectance_percent": {"450 nm": 54, "550 nm": 51, "633 nm": 55, "650 nm": 56}, "permittivity_at_633_nm": {"ε1": 4.7, "ε2": 23}, "dip_in_reflectance": {"wavelength_nm": 510, "reflectance_percent": 50}, "interband_ε2": {"0.5 eV": 44, "0.75 eV": 48, "1 eV": 35, "1.25 eV": 35, "1.5 eV": 27, "2 eV": 23, "3 eV": 20, "5 eV": 8.3}, "colour_CIELAB": {"L*": 77, "a*": 3, "b*": -2, "C*": 4}, "sunlight_absorbed_by_an_opaque_piece_percent": 44, "daylight_through_a_10_nm_film_percent": 20, "width_of_hyperbolic_range_eV": 0.0, "absorption_of_a_small_sphere_in_water_um2_per_um3": {"400 to 700 nm": 11, "700 to 1350 nm": 3.3}, "mean_interband_ε2_from_800_to_2500_nm": 38}, "ground_state": {"method": "r²SCAN", "program": "dft", "energy_above_hull_meV_per_atom": 141, "magnetic_order": "antiferromagnetic"}, "notes_on_the_results": {"notes": ["The free electrons' plasma energy is 1.89 eV (1.9 across c and 1.8 along c). The mean ε₁ first rises through zero at 0.19 eV, but with an ε₂ of 82 that is too damped to count as a plasmon. The lowest zero that is sharp, or has little loss, is the plasmon at 19.87 eV.", "Up to 8 eV, the mean ε₂ of the transitions between bands has local peaks of 51 at 0.6 eV and 11 at 5.5 eV. It is already over 1 at 0.3 eV, the lowest energy that is looked at, so no onset is given. A clear window, in which it stays under 1 just above the plasmon, is looked for only where the plasmon lies under 5 eV.", "At 633 nm, by axis, ε is 8.6 + 26i across c and −3.3 + 18i along c. Depending on the polarisation, it reflects 54% across c and 56% along c, a contrast of 2 points.", "Between 0.5 and 5 eV, a small sphere of it in water absorbs with its most prominent peak at 3.94 eV, where its cross-section for each volume is 33 μm² per μm³ and ε is 0.09 + 10i for the polarisation that absorbs most. By 5 eV that cross-section has risen further, to 60. The sphere's plasmon needs ε₁ near −3.5 and a small ε₂.", "From 1.20 eV to 2.12 eV, ε₁ is negative for one polarisation and positive for another, and that is the widest of several such stretches. But to count as hyperbolic it has to be larger in size than ε₂ in both, and no such range is 0.05 eV wide. Within that stretch it comes nearest at 1.80 eV, where ε is 11 + 30i across c and −6.4 + 23i along c.", "The remaining notes are on the crystal's structure and ground state.", "The crystal's relaxation moved far from the starting structure.", "Another structure of this formula, one built by analogy with a form of Ni₂Si, in space group Pnma, lies 63 meV per atom below the crystal."]}, "run_times": {"this_property": ["r²SCAN single point with independent-particle optics (3 atoms, 6,561 k-points, 23 empty bands, spin-polarised): 22 min on 4 vCPUs (AMD EPYC)."]}}